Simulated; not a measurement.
{"formula": "Rb2NaNpBr6", "space_group": "P2_1/c", "property": "Bader charges", "method": {"name": "r²SCAN+U (U = 1 eV on Np), with Bader's analysis of the density", "program": "our DFT code", "known_error": "In our tests on over 100 crystals, our DFT code's and VASP's mean charges of an element differed by 0.01 e in the median, and by about 0.3 e at most, in perchlorates, where our DFT code's match a calculation with all the electrons."}, "notes": ["A Bader charge is not an oxidation state: in a salt it's usually smaller, and in an alloy it also counts how the atoms share the space.", "Our own script averages the atoms' charges, and gives any maximum of the density on a bond between two like atoms of a non-metal or metalloid to those atoms.", "The values leave out spin–orbit coupling.", "The remaining notes are on the crystal's structure and ground state.", "The ground state's moments on neptunium are the spins alone, without the orbital moments that spin–orbit coupling brings. The real moments on neptunium, and their order, may be quite different, or they may vanish.", "With spin–orbit coupling a gap in r²SCAN+U is usually too narrow, so it needn't be nearer the real one than the gap without.", "r²SCAN+U can choose the wrong magnetic order, or give one to a crystal that really has none."], "caution": "The crystal's structure or ground state is in some doubt; see the notes after the results.", "structure": {"cell": {"a": 7.783, "b": 8.259, "c": 13.646, "beta": 124.29}, "sites": [["Rb", "4e", 0.2264, 0.0722, 0.7505], ["Na", "2a", 0, 0, 0], ["Np", "2d", 0.5, 0, 0.5], ["Br", "4e", 0.1509, 0.1962, 0.4526], ["Br", "4e", 0.2659, 0.7033, 0.4568], ["Br", "4e", 0.3406, 0.0225, 0.2508]], "relaxed_in": "r²SCAN+U (U = 1 eV on Np)", "starting_structure": "a calculated one from the Alexandria database"}, "values": {"mean_charges_e": {"Rb": 0.87, "Na": 0.88, "Np": 1.99, "Br": -0.77}, "mean_basin_volumes_Å3": {"Rb": 30.0, "Na": 9.8, "Np": 22.0, "Br": 44.2}}, "ground_state": {"method": "r²SCAN+U", "program": "our DFT code", "energy_above_hull_meV_per_atom": 16, "magnetic_order": "ferromagnetic", "kind_of_order_is_decided_in_this_method": false}, "notes_on_the_results": {"notes": ["The remaining notes are on the crystal's structure and ground state.", "The magnetic order is undecided, since the lowest states are too close to rank with confidence. The spins lie 7.8 Å or more apart and hardly couple, so they would be paramagnetic at all but the lowest temperatures."]}, "run_times": {"this_property": ["Our DFT code, r²SCAN+U single point with Bader charges (20 atoms, 72 k-points, spin-polarised): 72 s on 16 vCPUs (Intel Xeon)."]}}